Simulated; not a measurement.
{"formula": "CaZn2In", "space_group": "Pmma", "property": "plasma frequency and Fermi velocity", "method": {"name": "r²SCAN", "program": "The DFT code and BoltzTraP2 26.3.1", "known_error": "In our tests on 28 metals, its plasma frequencies missed the measured ones by 13% in the median and were mostly too high, most of all in the magnets Fe and FeSn, at 1.7 and 2.6 times the measured."}, "notes": ["BoltzTraP2 interpolated the bands from 1428 irreducible k-points. The sums over the Fermi surface are at 300 K, without spin–orbit coupling. The plasma frequency is Drude's, unscreened. All electrons are taken to have one mean free path λ, which isn't calculated. Correlations that make electrons heavier are left out."], "values": {"plasma_frequency_eV": 5.33, "rms_fermi_velocity_1e5_m_per_s": 8.34, "resistivity_times_mean_free_path_1e-16_ohm_m2": 15.2, "lowest_plasma_frequency_eV": 4.91, "highest_plasma_frequency_eV": 5.62, "resistivity_times_mean_free_path_along_best_axis_1e-16_ohm_m2": 13.9, "resistivity_times_mean_free_path_along_worst_axis_1e-16_ohm_m2": 17.7}, "structure": {"cell": {"a": 5.214, "b": 4.267, "c": 7.499}, "sites": [["Ca", "2e", 0.25, 0, 0.3093], ["Zn", "2b", 0, 0.5, 0], ["Zn", "2e", 0.25, 0, 0.9052], ["In", "2f", 0.25, 0.5, 0.6456]], "relaxed_in": "r²SCAN", "starting_structure": "a calculated one, made by putting other elements into a structure from the Materials Project or the Crystallography Open Database and relaxing it with the learned potential PET-OMat"}, "ground_state": {"method": "r²SCAN", "program": "dft", "energy_above_hull_meV_per_atom": 33, "magnetic_order": "none"}, "notes_on_the_results": {"notes": ["The plasma frequency is 5.62 eV along b, 5.42 along a and 4.91 along c, with a root mean square of 5.33. On their own k-mesh, these sums have 0.33 states per eV and atom at the Fermi level.", "The resistivity times λ is 13.9 × 10⁻¹⁶ Ω m² along b, 14.6 along a and 17.7 along c, with a harmonic mean of 15.2."]}, "run_times": {"this_property": ["r²SCAN single point with band energies (8 atoms, 280 k-points, bands at 90 k-points): 12 s on 4 vCPUs (AMD EPYC).", "r²SCAN single point with band energies, 6 runs (8 atoms, 280 k-points): from 6 s (bands at 210 k-points) to 26 s (bands at 1,428 k-points) on 16 vCPUs (AMD EPYC), summing to 82 s.", "BoltzTraP2, band interpolation and Boltzmann transport, 4 runs (8 atoms): from 8 s (5 bands, 90 irreducible k-points) to 22 s (6 bands, 1,428 irreducible k-points) on 4 vCPUs (AMD EPYC), summing to 57 s.", "Together these used 26 vCPU-minutes."]}}